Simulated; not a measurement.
{"formula": "Er3CuSnS7", "space_group": "P6_3", "property": "point defect", "of": {"defect": "Er on Sn's site"}, "method": {"name": "HSE06 supercell at one k-point, with the atoms held where r²SCAN left them after a search in PBEsol, and corrected for its size, with the 4f electrons of Er held in the core, as many as Er³⁺ has", "program": "VASP 6.6.1, with our DFT code for the band gap and the permittivities, and pydefect 0.10.1 for the correction", "known_error": "This sort of defect wasn't checked systematically, but donors' levels deeper than 0.1 eV were 0.3 eV from measured ones on average, and anion vacancies' 0.5 eV; any level at which the 4f shell of Er gains or loses an electron is missing, and so is any charge that needs one; it binds localised holes less deeply than our study in r²SCAN, by up to 2 eV in the widest gaps."}, "notes": ["Charges from +1 to −1 were calculated, in a supercell of 48 atoms whose images lie 9.6 Å apart. There, at one mean-value k-point, away from Γ, VASP relaxed ten defect structures with PBEsol, and then, with r²SCAN, the best at each charge that the defect held. A relaxation stops, often at its first step in the second functional, once it is predicted to gain under 4 meV more in the first or 8 meV in the second, and that gain is counted. One that runs out of steps may have up to 50 meV left. The size correction (after Kumagai and Oba) uses a static permittivity of 14.8 to 16.1 by axis.", "Only the nearest neighbours are listed, so longer bonds may be left out.", "The remaining notes are on the crystal's structure and ground state.", "Er is calculated as trivalent, with its 4f electrons held in the core, so their moment and levels are left out. Its PAW file is pslibrary's, regenerated with an added f projector that was set by agreement with VASP.", "r²SCAN puts Cu's and Ag's filled d levels too high, so such a compound's gap is typically 0.6 to 1.1 eV too narrow, and can close.", "The ground state's values with spin–orbit coupling are our DFT code's without it, plus the changes that VASP finds in r²SCAN, since our DFT code can't add it with our PAW files that hold 4f electrons in the core."], "caution": "Some of these results are doubtful; see the notes after them.", "values": {"host_band_gap_eV": 2.48, "stable_charges": [0, -1], "further_charges_may_be_stable": true, "transition_levels": [{"charges": "0/-1", "above_valence_band_eV": null, "below_conduction_band_eV": null}]}, "structure": {"cell": {"a": 9.634, "c": 6.234}, "sites": [["Er", "6c", 0.1553, 0.3604, 0], ["Cu", "2a", 0, 0, 0.1217], ["Sn", "2b", "1/3", "2/3", 0.4358], ["S", "2b", "1/3", "2/3", 0.8182], ["S", "6c", 0.0817, 0.5592, 0.2521], ["S", "6c", 0.1191, 0.2628, 0.5859]], "relaxed_in": "r²SCAN", "starting_structure": "a calculated one from the Materials Project"}, "ground_state": {"method": "r²SCAN", "program": "our DFT code", "energy_above_hull_meV_per_atom": 31, "magnetic_order_without_4f_moments": "none"}, "notes_on_the_results": {"notes": ["VASP then ran HSE06 on two of the defect's structures and on the perfect cell, with the atoms held. Those are the states that were stable in r²SCAN or might become so, and the hybrid hasn't tested any other charge. The valence-band top is the perfect cell's highest level, moved by r²SCAN's step from its k-point to the true top, and the gap of 2.5 eV is HSE06's by our DFT code. These values leave out spin–orbit coupling, which narrows the ground state's gap by 0.02 eV. The 4f electrons of Er are held in the core, so any band edge, level or trapping that they would bring is left out.", "A carrier is widely spread in the hybrid. In so small a cell its exchange with itself and the size correction then make its level too deep, so that isn't settled. In our tests such acceptors came out 0.15 to 0.35 eV deeper than measured.", "As the Fermi level rises through the gap, the defect's charge goes from 0 to −1. (0/−1) isn't settled, and came out 0.32 eV above the valence-band top and 2.16 eV below the conduction-band bottom. No positive state was found to be stable in the gap (but no starting structure put a second hole into the first one's distortion).", "Counting from the valence-band top, the study from r²SCAN's energies, in the same gap, has (0/−1) at 0.42 eV. That study's energy at a charge of 0 isn't plain r²SCAN's, whose self-interaction tends to spread a carrier. The trapped hole's energy is taken from its orbital, as calculated in the same structure without that carrier.", "At a charge of −1, it has 4 S at 2.54 Å, where Sn had 4 S at 2.39 Å. At a charge of 0, with one unpaired electron and 39% of the atoms' spin on one Cu, it has 4 S at 2.53 to 2.56 Å, where Sn had 4 S at 2.39 Å.", "At a charge of 0 a carrier has a wide orbital, which in so small a cell gains up to 0.13 eV too much by exchange with itself, so it may be bound that much less. With self-interaction taken out, the study in r²SCAN traps a hole 0.42 eV from the valence-band top, at a charge of 0. Methods can differ by half an eV or more on such a carrier, even on one structure.", "HSE06 often makes so wide a gap too narrow, by a few tenths of an eV or, in the widest, by over 2 eV, so levels may lie further from one edge or both than is given, and one just inside the true gap may be missed."]}, "run_times": {"this_property": ["Our DFT code, r²SCAN single point (24 atoms, 36 k-points): 29 s on 4 vCPUs (Intel Xeon).", "Our DFT code, HSE06 single point with band energies (24 atoms, 36 k-points, bands at 2 k-points): 4.6 min on 16 vCPUs (AMD EPYC).", "Our DFT code, r²SCAN single point with band energies (24 atoms, 45 k-points, bands at 4 k-points): 57 s on 4 vCPUs (Intel Xeon).", "Our DFT code, r²SCAN DFPT Γ-point phonons, permittivity and Born charges with their ground state (24 atoms, 45 k-points, 288-point k-mesh for the field's response in a reduced basis): 19 min on 16 vCPUs (AMD EPYC).", "pydefect, finite-size charge corrections, 15 runs: 2 to 4 s each on 4 vCPUs (AMD EPYC), summing to 43 s.", "Its runs, timed or not, include those on the perfect crystal, and the semilocal search for the defect's structures."]}}